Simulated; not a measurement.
{"material": "amorphous Nb₀.₈Si₀.₂O₂.₀₆N₀.₂₃ on GaN", "family": "amorphous insulators on GaN and silicon carbide", "design": {"channel": "GaN", "host": "Nb", "guest": "Si", "share": 0.2, "nitrogen": 0.1}, "what": "one cell of amorphous Nb₀.₈Si₀.₂O₂.₀₆N₀.₂₃", "formula": "Nb25N7O64Si6", "method": "Quenched from the melt with the learned potential PET-MAD, which also gave the vibrations, and relaxed with its cell in r²SCAN (our DFT code). The gap with vibrations is from one snapshot, so its difference from the gap at rest is noisy. A gap is at Γ. It passes over one filled level for every 20 anions, and up to as many empty ones that are spread over fewer than ten atoms. The optical permittivity is from r²SCAN in VASP.", "check_against_measurements": {"summary": "Barriers for holes were compared with 18 photoemission values from three groups, mostly of simple oxides on GaN. A change of insulator within one group's values was 0.63 eV off, against 1.03 eV for predicting no change, but among the metal oxides alone it was hardly better than predicting no change. Barriers for electrons failed the same check (1.6 eV off, no better than no change), and oxynitrides, the interface's own dipole and the other properties are unchecked.", "properties": {"barrier for holes": {"bar": "missed, with an error in a change of 0.63 eV, where 0.5 was allowed and predicting no change gives 1.03", "least_change_taken_as_resolved": "0.65 eV"}}, "failed": {"barrier for electrons": "an error in a change of 1.63 eV, against a bar of 0.50 and 1.60 for predicting no change"}}, "known_limit": "Against 12 measured cases on GaN and SiC, ten of this method's conduction edges were within about 0.8 eV, as often high as low. MgO's was about 3 eV too low, and that of an oxide of Al and Ti 1.5 eV too high. So a change in the barrier for electrons between insulators was no better than predicting none.", "caveats": ["By our own rule, a cell is partly crystallised if its cations' strongest Bragg peak is over half a perfect crystal's. Glassy ones have 0.15 to 0.4 of it, and some lie between.", "The hybrid's gaps of these glasses can miss those of real films by about 2 eV either way. Silica's is 9.9 eV against a measured 8.9 (Afanas'ev and Stesmans, 2000), and MgO's barriers on GaN are 2.3 eV for holes and 0.1 for electrons, against a measured 1.2 and 2.8 (Supardan and colleagues, 2019)."], "quench_ps": 14.1, "partly_crystallised": false, "gap_ev": {"r2scan": 2.966, "hse06": 3.848, "dielectric_dependent_pbe0": 5.169, "dielectric_dependent_pbe0_with_vibrations": 4.762}, "cations": {"Nb": {"anions_around": 5.24, "median_bond_angstrom": 1.948}, "Si": {"anions_around": 4.0, "median_bond_angstrom": 1.631}}, "largest_force_left_ev_angstrom": 0.016, "structure_from_learned_potential": {"lattice_angstrom": [[12.504, 0.0, 0.0], [0.0, 12.504, 0.0], [0.0, 0.0, 12.504]], "sites_fractional": [["O", 0.3943, 0.9004, 0.7311], ["Nb", 0.5575, 0.3816, 0.6602], ["Nb", 0.291, 0.2274, 0.0642], ["O", 0.4794, 0.6682, 0.3582], ["Nb", 0.6156, 0.969, 0.3753], ["O", 0.2004, 0.4971, 0.1853], ["O", 0.7111, 0.075, 0.6373], ["Nb", 0.7823, 0.0259, 0.1836], ["O", 0.4517, 0.4585, 0.9845], ["O", 0.0948, 0.1318, 0.3135], ["Nb", 0.3504, 0.9436, 0.3281], ["O", 0.6503, 0.0823, 0.2708], ["O", 0.3738, 0.487, 0.4292], ["O", 0.8426, 0.7219, 0.3696], ["O", 0.6202, 0.7203, 0.756], ["Nb", 0.5828, 0.5881, 0.2403], ["O", 0.3384, 0.9017, 0.1768], ["N", 0.7241, 0.8894, 0.2569], ["Nb", 0.0657, 0.9894, 0.2646], ["O", 0.0996, 0.8386, 0.5271], ["O", 0.7741, 0.9388, 0.0618], ["Nb", 0.5028, 0.3997, 0.1139], ["O", 0.6255, 0.5039, 0.1234], ["O", 0.2476, 0.2914, 0.9393], ["N", 0.9046, 0.9985, 0.2668], ["O", 0.6731, 0.5625, 0.358], ["O", 0.842, 0.7151, 0.1585], ["O", 0.3407, 0.9138, 0.4894], ["O", 0.4341, 0.266, 0.0079], ["O", 0.7146, 0.2084, 0.427], ["Nb", 0.1469, 0.7687, 0.4081], ["Si", 0.5993, 0.6349, 0.6606], ["Si", 0.5953, 0.7421, 0.8821], ["N", 0.3548, 0.3279, 0.1963], ["O", 0.4036, 0.4024, 0.6217], ["O", 0.4959, 0.8883, 0.3384], ["O", 0.9171, 0.5111, 0.3037], ["Si", 0.8754, 0.4084, 0.3789], ["O", 0.0588, 0.6477, 0.3899], ["Nb", 0.9494, 0.6536, 0.2815], ["O", 0.6052, 0.7239, 0.1677], ["O", 0.0116, 0.8282, 0.3141], ["O", 0.2699, 0.6987, 0.4767], ["O", 0.693, 0.624, 0.5689], ["O", 0.1902, 0.9151, 0.3436], ["Si", 0.3904, 0.8462, 0.8499], ["Nb", 0.3846, 0.5932, 0.9176], ["O", 0.9406, 0.009, 0.6802], ["O", 0.5138, 0.844, 0.891], ["Nb", 0.6898, 0.247, 0.2673], ["Nb", 0.1942, 0.6505, 0.1475], ["O", 0.6874, 0.3016, 0.6417], ["Nb", 0.8039, 0.9558, 0.6078], ["O", 0.8095, 0.4633, 0.4779], ["N", 0.4644, 0.492, 0.2364], ["Nb", 0.8452, 0.8729, 0.3624], ["O", 0.3064, 0.6121, 0.039], ["O", 0.0439, 0.648, 0.1601], ["Nb", 0.416, 0.3596, 0.343], ["O", 0.3318, 0.4816, 0.8299], ["O", 0.282, 0.0827, 0.0546], ["N", 0.1091, 0.9775, 0.1278], ["O", 0.9252, 0.9364, 0.4922], ["O", 0.235, 0.714, 0.2695], ["Si", 0.6944, 0.5243, 0.4826], ["Nb", 0.4023, 0.6257, 0.4708], ["O", 0.695, 0.76, 0.9631], ["O", 0.7786, 0.8484, 0.6865], ["Nb", 0.7294, 0.7928, 0.1118], ["O", 0.0743, 0.1093, 0.5162], ["Nb", 0.3833, 0.3395, 0.8681], ["Nb", 0.3312, 0.2719, 0.5966], ["O", 0.5619, 0.0613, 0.4767], ["Nb", 0.6438, 0.182, 0.5539], ["Nb", 0.3186, 0.9714, 0.6226], ["Nb", 0.2428, 0.9236, 0.0666], ["O", 0.5944, 0.4506, 0.5176], ["O", 0.5202, 0.3325, 0.8028], ["O", 0.7862, 0.3568, 0.2967], ["O", 0.1902, 0.7807, 0.0608], ["Nb", 0.0478, 0.9848, 0.5831], ["O", 0.5281, 0.6404, 0.9284], ["N", 0.729, 0.9134, 0.4658], ["Si", 0.2188, 0.3735, 0.2141], ["O", 0.3108, 0.9116, 0.9267], ["N", 0.9748, 0.3231, 0.4154], ["O", 0.5067, 0.2367, 0.5934], ["O", 0.3495, 0.7218, 0.8405], ["Nb", 0.0988, 0.2489, 0.4218], ["O", 0.1886, 0.3457, 0.3366], ["O", 0.1773, 0.9688, 0.6683], ["O", 0.5509, 0.3057, 0.3392], ["O", 0.3264, 0.2606, 0.7533], ["O", 0.343, 0.1112, 0.6064], ["O", 0.1879, 0.2863, 0.5515], ["O", 0.4868, 0.6594, 0.5951], ["O", 0.1653, 0.2863, 0.1351], ["O", 0.607, 0.2927, 0.1466], ["O", 0.7878, 0.1788, 0.1696], ["O", 0.5854, 0.5209, 0.7201], ["O", 0.3606, 0.0788, 0.3148], ["O", 0.3633, 0.2648, 0.4423]]}, "structure_after_r2scan": {"lattice_angstrom": [[12.572, 0.134, -0.166], [0.134, 12.517, -0.109], [-0.166, -0.109, 12.394]], "sites_fractional": [["O", 0.3971, 0.9027, 0.7338], ["Nb", 0.5586, 0.3829, 0.6643], ["Nb", 0.292, 0.2273, 0.0624], ["O", 0.4775, 0.6696, 0.3549], ["Nb", 0.6171, 0.9704, 0.3732], ["O", 0.2029, 0.4985, 0.1822], ["O", 0.7142, 0.0766, 0.6405], ["Nb", 0.7801, 0.0225, 0.1824], ["O", 0.4469, 0.4595, 0.9856], ["O", 0.0914, 0.1327, 0.3107], ["Nb", 0.3494, 0.9413, 0.3268], ["O", 0.6505, 0.0833, 0.2685], ["O", 0.3732, 0.4895, 0.4258], ["O", 0.85, 0.7217, 0.3727], ["O", 0.6164, 0.724, 0.7582], ["Nb", 0.581, 0.589, 0.2424], ["O", 0.3345, 0.8989, 0.1739], ["N", 0.7227, 0.8885, 0.2568], ["Nb", 0.064, 0.9898, 0.2641], ["O", 0.1036, 0.8414, 0.5289], ["O", 0.7729, 0.9312, 0.0616], ["Nb", 0.5063, 0.3997, 0.1131], ["O", 0.6241, 0.5019, 0.123], ["O", 0.2501, 0.2902, 0.9338], ["N", 0.9029, 0.9947, 0.2687], ["O", 0.6727, 0.5636, 0.3616], ["O", 0.84, 0.7091, 0.1615], ["O", 0.341, 0.9118, 0.4895], ["O", 0.4349, 0.2664, 0.0094], ["O", 0.7203, 0.2078, 0.4292], ["Nb", 0.1469, 0.7711, 0.4075], ["Si", 0.5983, 0.6359, 0.6627], ["Si", 0.5895, 0.7388, 0.8855], ["N", 0.3506, 0.3258, 0.1983], ["O", 0.4045, 0.4037, 0.6205], ["O", 0.4964, 0.8905, 0.3405], ["O", 0.918, 0.5079, 0.3069], ["Si", 0.8746, 0.4089, 0.3817], ["O", 0.0633, 0.6469, 0.3915], ["Nb", 0.9522, 0.6487, 0.2827], ["O", 0.604, 0.722, 0.168], ["O", 0.0133, 0.8275, 0.3138], ["O", 0.2728, 0.7028, 0.4748], ["O", 0.6927, 0.6231, 0.5743], ["O", 0.1891, 0.9154, 0.3434], ["Si", 0.3865, 0.846, 0.8505], ["Nb", 0.3803, 0.5941, 0.9131], ["O", 0.9451, 0.0093, 0.6849], ["O", 0.5073, 0.8409, 0.9012], ["Nb", 0.6915, 0.2448, 0.2686], ["Nb", 0.1911, 0.6513, 0.1433], ["O", 0.6892, 0.3024, 0.6489], ["Nb", 0.8084, 0.9563, 0.6127], ["O", 0.8106, 0.4636, 0.4821], ["N", 0.4668, 0.4909, 0.2364], ["Nb", 0.8476, 0.8727, 0.3638], ["O", 0.3032, 0.6156, 0.0345], ["O", 0.0416, 0.6461, 0.1597], ["Nb", 0.4187, 0.36, 0.3412], ["O", 0.3283, 0.4811, 0.8256], ["O", 0.2822, 0.0827, 0.0567], ["N", 0.1042, 0.981, 0.1255], ["O", 0.9263, 0.9337, 0.4957], ["O", 0.2338, 0.7151, 0.2669], ["Si", 0.6943, 0.5231, 0.4865], ["Nb", 0.403, 0.6274, 0.4675], ["O", 0.6916, 0.7529, 0.9658], ["O", 0.7828, 0.8498, 0.69], ["Nb", 0.7271, 0.7885, 0.1146], ["O", 0.0713, 0.109, 0.5152], ["Nb", 0.3832, 0.3398, 0.869], ["Nb", 0.3359, 0.2725, 0.593], ["O", 0.5666, 0.0665, 0.4737], ["Nb", 0.6489, 0.1841, 0.5551], ["Nb", 0.323, 0.9747, 0.6222], ["Nb", 0.2358, 0.924, 0.064], ["O", 0.5966, 0.4493, 0.5187], ["O", 0.5208, 0.3359, 0.8052], ["O", 0.7847, 0.3565, 0.2987], ["O", 0.1837, 0.7822, 0.0592], ["Nb", 0.0496, 0.9879, 0.5855], ["O", 0.5246, 0.6357, 0.9247], ["N", 0.7327, 0.9173, 0.4661], ["Si", 0.2158, 0.3745, 0.2121], ["O", 0.3028, 0.9113, 0.9238], ["N", 0.9731, 0.3219, 0.419], ["O", 0.511, 0.2402, 0.5896], ["O", 0.3466, 0.7227, 0.8351], ["Nb", 0.0985, 0.2497, 0.4198], ["O", 0.1773, 0.3471, 0.3315], ["O", 0.1838, 0.9777, 0.6677], ["O", 0.5528, 0.3015, 0.3377], ["O", 0.3333, 0.2584, 0.7505], ["O", 0.3527, 0.112, 0.6012], ["O", 0.1916, 0.2853, 0.55], ["O", 0.4866, 0.6606, 0.5943], ["O", 0.1653, 0.2887, 0.1266], ["O", 0.6093, 0.2895, 0.1444], ["O", 0.7891, 0.1742, 0.1714], ["O", 0.5852, 0.523, 0.7226], ["O", 0.3556, 0.0762, 0.316], ["O", 0.3626, 0.2675, 0.4368]]}, "run_times": ["r²SCAN and HSE06 on the channel's crystal in our DFT code (4 atoms): 11 s on 16 vCPUs (Intel Xeon).", "melt, quench and vibrations of the glass with PET-MAD, 6 runs (102 atoms): 1,861 to 2,656 s each on 4 vCPUs (AMD EPYC).", "r²SCAN relaxation of the glass in our DFT code, 5 runs (102 atoms): 194 to 635 s each on 16 vCPUs (AMD EPYC).", "levels of the glass in our DFT code, once with HSE06 and twice with dielectric-dependent PBE0, 5 runs (102 atoms): 323 to 523 s each on 16 vCPUs (AMD EPYC).", "r²SCAN relaxation of the glass in our DFT code, with no result: 286 s on 16 vCPUs (AMD EPYC).", "melt and quench of the insulator on the channel with PET-MAD, 10 runs (288 atoms): 863 to 3,225 s each on 16 vCPUs (AMD EPYC, Intel Xeon).", "r²SCAN relaxation of the stack in our DFT code, 10 runs (378 atoms): 411 to 920 s each on 16 vCPUs (AMD EPYC, Intel Xeon)."]}